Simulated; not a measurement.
{"formula": "RbAgSe4", "space_group": "P2_12_12_1", "property": "point defect", "of": {"defect": "F on Se's site", "site": ["Se", "4a", 0.1917, 0.8617, 0.1034]}, "method": {"name": "r²SCAN+rVV10 supercell at one k-point, searched from several starting structures in PBEsol, corrected for its size, and set against HSE06's band edges", "program": "VASP 6.6.1, with our DFT code for the band edges and the permittivity, and pydefect 0.10.1 for the correction"}, "notes": ["Charges from +1 to −3 were calculated, in a supercell of 48 atoms whose images lie 10.6 Å apart. There, at one mean-value k-point, away from Γ, VASP relaxed 21 defect structures with PBEsol, and then, with r²SCAN+rVV10, the best at each charge that the defect held. A relaxation stops, often at its first step in the second functional, once it is predicted to gain under 4 meV more in the first or 8 meV in the second, and that gain is counted. One that runs out of steps may have up to 50 meV left. The size correction (after Kumagai and Oba) uses a static permittivity of 8.6 to 9.8 by axis. Of three sites it is on the one that is lowest at a charge of +1, by 0.35 and 0.43 eV in PBEsol. Its other charges were started only there, and on another site its levels may differ. Of the four sites that Se has, only three were calculated.", "F₂ is taken as no richer than at 1000 K and 1 bar, and all else is at 0 K.", "Only the nearest neighbours are listed, so longer bonds may be left out.", "The remaining notes are on the crystal's structure and ground state.", "r²SCAN+rVV10 puts Cu's and Ag's filled d levels too high, so such a compound's gap is typically 0.6 to 1.1 eV too narrow, and can close."], "caution": "Some of these results are doubtful; see the notes after them.", "structure": {"cell": {"a": 5.765, "b": 8.852, "c": 13.274}, "sites": [["Rb", "4a", 0.1654, 0.055, 0.3388], ["Ag", "4a", 0.0353, 0.1349, 0.0661], ["Se", "4a", 0.0873, 0.5799, 0.9227], ["Se", "4a", 0.1301, 0.6825, 0.6153], ["Se", "4a", 0.135, 0.3626, 0.8168], ["Se", "4a", 0.1917, 0.8617, 0.1034]], "relaxed_in": "r²SCAN+rVV10", "starting_structure": "a measured one from the Crystallography Open Database"}, "values": {"host_band_gap_eV": 1.95, "stable_charges": [1, 0, -1], "further_charges_may_be_stable": true, "transition_levels": [{"charges": "+1/0", "above_valence_band_eV": 0.38, "below_conduction_band_eV": 1.57}, {"charges": "0/-1", "above_valence_band_eV": 0.9, "below_conduction_band_eV": 1.05}], "formation_energy_with_fermi_level_at_valence_band_top_eV": {"+1": 1.43, "0": 1.8, "-1": 2.7}, "formation_energy_with_fermi_level_in_mid_gap_eV": 1.73, "growth_for_these_energies": {"favours_the_defect": "most", "chemical_potentials_from_elements_at_0_K_eV": {"F": -3.43, "Se": -0.03}, "in_equilibrium_with": ["solid AgSe₂ (structure by analogy)", "solid Rb₂Se₅ from the Materials Project", "solid RbAg₃Se₂ from the Materials Project", "solid RbF from the Materials Project"]}, "unpaired_electrons": {"+1": 0, "0": 1, "-1": 0}, "capture_of_a_carrier": {"charge_before": 0, "captures": "electron", "zero_phonon_line_eV": 1.05, "relaxation_energy_eV": 0.37, "mean_phonon_energy_meV": 9, "huang_rhys_factor": null, "classical_barrier_to_nonradiative_capture_eV": 0.31, "emission_peak_if_radiative_eV": 0.68, "emission_width_at_300_K_eV": 0.33}}, "ground_state": {"method": "r²SCAN+rVV10", "program": "our DFT code", "energy_above_hull_meV_per_atom": 0, "magnetic_order": "none"}, "notes_on_the_results": {"notes": ["Aligned by the mean electrostatic potential, HSE06's valence-band top lies 0.32 eV below r²SCAN+rVV10's, and its conduction-band bottom 0.27 eV above r²SCAN+rVV10's, whose gap is 1.35 eV with the supercell's settings. Unless it is said below, a deep level stays put while those edges move, so its depth changes by that edge's shift.", "At a charge of +1, it has 1 Se at 1.95 Å, where Se had 1 Se at 2.36 Å and 1 Ag at 2.63 Å (of which 1 Ag is now 3.70 Å away), and lies 1.1 Å off the site. At a charge of 0, with one unpaired electron and 62% of the atoms' spin on two Se and one Ag, it has 1 Ag at 2.36 Å, 1 Se at 2.76 Å and 1 Rb at 2.87 Å, where Se had 1 Se at 2.36 Å and 1 Ag at 2.63 Å (of which 1 Se is now 3.28 Å away), and lies 0.8 Å off the site, and one Rb atom has moved 0.8 Å towards the defect's site. At a charge of −1, it has 1 Ag at 2.37 Å, 2 Se at 2.69 to 2.79 Å and 1 Rb at 2.78 Å, where Se had 1 Se at 2.36 Å and 1 Ag at 2.63 Å (of which 1 Se is now 3.12 Å away), and lies 1.6 Å off the site, and one Se atom has moved 1.0 Å towards the defect's site. At a charge of −3, it has 1 Se at 2.38 Å and 2 Rb at 2.64 to 2.68 Å, where Se had 1 Se at 2.36 Å and 1 Ag at 2.63 Å (of which 1 Ag is now 4.61 Å away and 1 Se is now 3.72 Å away), and lies 1.6 Å off the site, and one Ag atom has moved 1.0 Å away from the defect's site.", "At a charge of 0 the defect can capture an electron from the conduction-band bottom, which frees 1.05 eV. The atoms then move, by 18.8 amu^½ Å in mass-weighted distance, and give 0.37 eV to phonons, so the emission peaks at 0.68 eV. Of that relaxation, 0.05 eV is the correction for the cell's size, mostly for the ions' polarisation beyond it. The motion and its forces are only those within the cell. By the forces that set off that motion, the phonons' mean energy is 9 meV, and so the Huang–Rhys factor is 40. That makes the band 0.14 eV wide at half its height in the cold, and 0.33 eV at 300 K. The two states' parabolas cross 0.31 eV up, which is the classical barrier to capture without light. Any error in HSE06's gap passes into these energies. Stiff modes rule the phonons' mean energy, and far softer ones the atoms' motion, so that Huang–Rhys factor can't be trusted. The electron is taken from its band's edge, though by this method it first traps itself in this crystal, by 0.23 eV, which would lower the zero-phonon line by as much. In our tests in GaN, this method's emission peaks were 0.15 to 0.9 eV too low.", "At a charge of −3 at least one starting structure didn't settle, or rearranged the whole cell, and is left out.", "At a charge of −3, but for the move of the conduction-band bottom to HSE06's, electrons are bound hardly more deeply than in the perfect crystal, if at all, and may lie on the host. So that charge isn't counted. Whether a charge more negative than −1 is stable isn't known, since that turns on an energy that this method can't give.", "These numbers aren't settled, and are only for information. With the Fermi level at the valence-band top, the formation energy came out at 4.55 eV at a charge of −2 and 6.31 eV at −3. Counted from the valence-band top, the runs put the level (−1/−3) at 1.80 eV."], "on_the_method": {"known_error": "Twenty donors' levels were 0.15 eV from measured ones on average, but the seven deeper than 0.1 eV were 0.4 off and the worst 1.4; formation energies were 0.5 eV off for Schottky and Frenkel pairs, nearly all in halides, and a like calculation of neutral oxygen vacancies was 0.8 eV off."}}, "run_times": {"this_property": ["Our DFT code, r²SCAN single point (24 atoms, 16 k-points): 30 s on 4 vCPUs (AMD EPYC).", "Our DFT code, r²SCAN single point (24 atoms, 60 k-points): 22 s on 16 vCPUs (AMD EPYC).", "Our DFT code, r²SCAN single point with band energies, 2 runs (24 atoms, 16 k-points): 21 s (bands at 21 k-points) and 38 s (bands at 43 k-points) on 16 vCPUs (AMD EPYC).", "Our DFT code, r²SCAN single point with band energies, 2 runs (24 atoms): 36 s (16 k-points, bands at 6 k-points) and 49 s (32 k-points, bands at 4 k-points) on 4 vCPUs (AMD EPYC).", "Our DFT code, HSE06 single point with band energies (24 atoms, 16 k-points, bands at 3 k-points): 4.8 min on 32 vCPUs (AMD EPYC).", "Our DFT code, r²SCAN DFPT Γ-point phonons, permittivity and Born charges with their ground state (24 atoms, 36 k-points, further k-points of its own for the field's response): 6.9 min on 16 vCPUs (AMD EPYC).", "pydefect, finite-size charge corrections, 24 runs: 2 to 3 s each on 4 vCPUs, summing to 53 s.", "Its runs, timed or not, include those on the perfect crystal, and any on an element, but not those behind its hull of competing phases."]}}